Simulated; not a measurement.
{"material": "amorphous Be₀.₆Ta₀.₄O₁.₆ on GaN", "family": "amorphous insulators on GaN and silicon carbide", "design": {"channel": "GaN", "host": "Be", "guest": "Ta", "share": 0.4, "nitrogen": 0}, "what": "one periodic stack of amorphous Be₀.₆Ta₀.₄O₁.₆ and GaN(0001), with two interfaces", "formula": "Be27Ga120Ta18H18N120O81", "method": "Quenched from the melt with the learned potential PET-MAD, and partly relaxed in r²SCAN with the channel's inner planes held. The barriers use this stack's line-up, HSE06 edges for the channel, and dielectric-dependent PBE0 edges for the vibrating glass. The channel is two mirrored halves, whose backs are capped with hydrogen and face each other across a gap.", "check_against_measurements": {"summary": "Barriers for holes were compared with 18 photoemission values from three groups, mostly of simple oxides on GaN. A change of insulator within one group's values was 0.63 eV off, against 1.03 eV for predicting no change, but among the metal oxides alone it was hardly better than predicting no change. Barriers for electrons failed the same check (1.6 eV off, no better than no change), and oxynitrides, the interface's own dipole and the other properties are unchecked.", "properties": {"barrier for holes": {"bar": "missed, with an error in a change of 0.63 eV, where 0.5 was allowed and predicting no change gives 1.03", "least_change_taken_as_resolved": "0.65 eV"}}, "failed": {"barrier for electrons": "an error in a change of 1.63 eV, against a bar of 0.50 and 1.60 for predicting no change"}}, "known_limit": "Against 12 measured cases on GaN and SiC, ten of this method's conduction edges were within about 0.8 eV, as often high as low. MgO's was about 3 eV too low, and that of an oxide of Al and Ti 1.5 eV too high. So a change in the barrier for electrons between insulators was no better than predicting none.", "caveats": ["By our own rule, a cell is partly crystallised if its cations' strongest Bragg peak is over half a perfect crystal's. Glassy ones have 0.15 to 0.4 of it, and some lie between.", "The hybrid's gaps of these glasses can miss those of real films by about 2 eV either way. Silica's is 9.9 eV against a measured 8.9 (Afanas'ev and Stesmans, 2000), and MgO's barriers on GaN are 2.3 eV for holes and 0.1 for electrons, against a measured 1.2 and 2.8 (Supardan and colleagues, 2019)."], "quench_ps": 13.8, "partly_crystallised": false, "strongest_bragg_peak_of_the_cations": 0.279, "barriers_ev": {"electrons": 2.177, "holes": 0.891}, "r2scan_gap_at_one_k_point_ev": 1.856, "largest_force_left_ev_angstrom": 0.048, "structure_from_learned_potential": {"lattice_angstrom": [[9.567, 5.524, 0.0], [-9.567, 5.524, 0.0], [0.0, 0.0, 44.717]], "sites_fractional": [["Ga", 0.0011, 0.4965, 0.6294], ["Ga", 0.1675, 0.8249, 0.6278], ["Ga", 0.0046, 0.9983, 0.6309], ["Ga", 0.1657, 0.3282, 0.6254], ["Ga", 0.3288, 0.6551, 0.6275], ["Ga", 0.3304, 0.159, 0.6265], ["Ga", 0.504, 0.5006, 0.6266], ["Ga", 0.6667, 0.8319, 0.6289], ["Ga", 0.4965, 0.9954, 0.6284], ["Ga", 0.6664, 0.3301, 0.6213], ["Ga", 0.8352, 0.6721, 0.6271], ["Ga", 0.8343, 0.1655, 0.6292], ["N", 0.164, 0.6579, 0.6122], ["N", 0.3312, 0.9943, 0.6128], ["N", 0.1668, 0.1618, 0.6124], ["N", 0.3359, 0.4933, 0.6121], ["N", 0.4968, 0.8283, 0.6146], ["N", 0.4989, 0.3292, 0.6134], ["N", 0.6674, 0.6679, 0.6119], ["N", 0.8362, 0.9994, 0.6153], ["N", 0.6661, 0.1627, 0.613], ["N", 0.8337, 0.5002, 0.6145], ["N", 0.0053, 0.8345, 0.6137], ["N", 0.9983, 0.3306, 0.6133], ["Ga", 0.1664, 0.6655, 0.5693], ["Ga", 0.3327, 0.9986, 0.5695], ["Ga", 0.1659, 0.1653, 0.5693], ["Ga", 0.3337, 0.4995, 0.569], ["Ga", 0.4995, 0.8322, 0.5703], ["Ga", 0.4984, 0.333, 0.5688], ["Ga", 0.6668, 0.6675, 0.5691], ["Ga", 0.8344, 0.9998, 0.5707], ["Ga", 0.6667, 0.1644, 0.5689], ["Ga", 0.8355, 0.502, 0.5693], ["Ga", 0.0017, 0.8349, 0.57], ["Ga", 0.9995, 0.3333, 0.5697], ["N", 0.0, 0.5, 0.5551], ["N", 0.1667, 0.8333, 0.5551], ["N", 0.0, 0.0, 0.5551], ["N", 0.1667, 0.3333, 0.5551], ["N", 0.3333, 0.6667, 0.5551], ["N", 0.3333, 0.1667, 0.5551], ["N", 0.5, 0.5, 0.5551], ["N", 0.6667, 0.8333, 0.5551], ["N", 0.5, 0.0, 0.5551], ["N", 0.6667, 0.3333, 0.5551], ["N", 0.8333, 0.6667, 0.5551], ["N", 0.8333, 0.1667, 0.5551], ["Ga", 0.0, 0.5, 0.5113], ["Ga", 0.1667, 0.8333, 0.5113], ["Ga", 0.0, 0.0, 0.5113], ["Ga", 0.1667, 0.3333, 0.5113], ["Ga", 0.3333, 0.6667, 0.5113], ["Ga", 0.3333, 0.1667, 0.5113], ["Ga", 0.5, 0.5, 0.5113], ["Ga", 0.6667, 0.8333, 0.5113], ["Ga", 0.5, 0.0, 0.5113], ["Ga", 0.6667, 0.3333, 0.5113], ["Ga", 0.8333, 0.6667, 0.5113], ["Ga", 0.8333, 0.1667, 0.5113], ["N", 0.1667, 0.6667, 0.497], ["N", 0.3333, 1.0, 0.497], ["N", 0.1667, 0.1667, 0.497], ["N", 0.3333, 0.5, 0.497], ["N", 0.5, 0.8333, 0.497], ["N", 0.5, 0.3333, 0.497], ["N", 0.6667, 0.6667, 0.497], ["N", 0.8333, 1.0, 0.497], ["N", 0.6667, 0.1667, 0.497], ["N", 0.8333, 0.5, 0.497], ["N", 0.0, 0.8333, 0.497], ["N", 1.0, 0.3333, 0.497], ["Ga", 0.1667, 0.6667, 0.4532], ["Ga", 0.3333, 1.0, 0.4532], ["Ga", 0.1667, 0.1667, 0.4532], ["Ga", 0.3333, 0.5, 0.4532], ["Ga", 0.5, 0.8333, 0.4532], ["Ga", 0.5, 0.3333, 0.4532], ["Ga", 0.6667, 0.6667, 0.4532], ["Ga", 0.8333, 1.0, 0.4532], ["Ga", 0.6667, 0.1667, 0.4532], ["Ga", 0.8333, 0.5, 0.4532], ["Ga", 0.0, 0.8333, 0.4532], ["Ga", 1.0, 0.3333, 0.4532], ["N", 0.0, 0.5, 0.4389], ["N", 0.1667, 0.8333, 0.4389], ["N", 0.0, 0.0, 0.4389], ["N", 0.1667, 0.3333, 0.4389], ["N", 0.3333, 0.6667, 0.4389], ["N", 0.3333, 0.1667, 0.4389], ["N", 0.5, 0.5, 0.4389], ["N", 0.6667, 0.8333, 0.4389], ["N", 0.5, 0.0, 0.4389], ["N", 0.6667, 0.3333, 0.4389], ["N", 0.8333, 0.6667, 0.4389], ["N", 0.8333, 0.1667, 0.4389], ["Ga", 0.0, 0.5, 0.3951], ["Ga", 0.1667, 0.8333, 0.3951], ["Ga", 0.0, 0.0, 0.3951], ["Ga", 0.1667, 0.3333, 0.3951], ["Ga", 0.3333, 0.6667, 0.3951], ["Ga", 0.3333, 0.1667, 0.3951], ["Ga", 0.5, 0.5, 0.3951], ["Ga", 0.6667, 0.8333, 0.3951], ["Ga", 0.5, 0.0, 0.3951], ["Ga", 0.6667, 0.3333, 0.3951], ["Ga", 0.8333, 0.6667, 0.3951], ["Ga", 0.8333, 0.1667, 0.3951], ["N", 0.1667, 0.6667, 0.3808], ["N", 0.3333, 1.0, 0.3808], ["N", 0.1667, 0.1667, 0.3808], ["N", 0.3333, 0.5, 0.3808], ["N", 0.5, 0.8333, 0.3808], ["N", 0.5, 0.3333, 0.3808], ["N", 0.6667, 0.6667, 0.3808], ["N", 0.8333, 1.0, 0.3808], ["N", 0.6667, 0.1667, 0.3808], ["N", 0.8333, 0.5, 0.3808], ["N", 0.0, 0.8333, 0.3808], ["N", 1.0, 0.3333, 0.3808], ["H", 0.3333, 1.0, 0.358], ["H", 0.1667, 0.1667, 0.358], ["H", 0.3333, 0.5, 0.358], ["H", 0.5, 0.8333, 0.358], ["H", 0.6667, 0.6667, 0.358], ["H", 0.6667, 0.1667, 0.358], ["H", 0.8333, 0.5, 0.358], ["H", 0.0, 0.8333, 0.358], ["H", 1.0, 0.3333, 0.358], ["Ga", 0.0062, 0.5059, 0.0005], ["Ga", 0.173, 0.84, 1.0], ["Ga", 0.0035, 0.0091, 0.0012], ["Ga", 0.1633, 0.3383, 0.9984], ["Ga", 0.3369, 0.6736, 0.0014], ["Ga", 0.3361, 0.1725, 0.0017], ["Ga", 0.5043, 0.5056, 0.0015], ["Ga", 0.6674, 0.8387, 0.0011], ["Ga", 0.5038, 0.0056, 0.0038], ["Ga", 0.6678, 0.3348, 0.0031], ["Ga", 0.8368, 0.6737, 0.0002], ["Ga", 0.8327, 0.1722, 0.0002], ["N", 0.171, 0.6745, 0.0153], ["N", 0.3357, 0.0067, 0.0153], ["N", 0.1692, 0.1743, 0.0139], ["N", 0.3335, 0.5029, 0.013], ["N", 0.5036, 0.8375, 0.016], ["N", 0.5018, 0.3383, 0.0159], ["N", 0.6699, 0.6726, 0.0148], ["N", 0.8355, 0.006, 0.0144], ["N", 0.6696, 0.171, 0.0167], ["N", 0.8367, 0.5061, 0.0133], ["N", 0.006, 0.8414, 0.0137], ["N", 0.999, 0.336, 0.0148], ["Ga", 0.1673, 0.6679, 0.0584], ["Ga", 0.3331, 0.0006, 0.0587], ["Ga", 0.167, 0.1681, 0.058], ["Ga", 0.3328, 0.4998, 0.0576], ["Ga", 0.5006, 0.8334, 0.059], ["Ga", 0.5, 0.3337, 0.0589], ["Ga", 0.6673, 0.6675, 0.0583], ["Ga", 0.8335, 0.0011, 0.0581], ["Ga", 0.6676, 0.1671, 0.0594], ["Ga", 0.8345, 0.5012, 0.0579], ["Ga", 0.0014, 0.8345, 0.0579], ["Ga", 0.9999, 0.3333, 0.058], ["N", 0.0, 0.5, 0.0724], ["N", 0.1667, 0.8333, 0.0724], ["N", 0.0, 0.0, 0.0724], ["N", 0.1667, 0.3333, 0.0724], ["N", 0.3333, 0.6667, 0.0724], ["N", 0.3333, 0.1667, 0.0724], ["N", 0.5, 0.5, 0.0724], ["N", 0.6667, 0.8333, 0.0724], ["N", 0.5, 0.0, 0.0724], ["N", 0.6667, 0.3333, 0.0724], ["N", 0.8333, 0.6667, 0.0724], ["N", 0.8333, 0.1667, 0.0724], ["Ga", 0.0, 0.5, 0.1162], ["Ga", 0.1667, 0.8333, 0.1162], ["Ga", 0.0, 0.0, 0.1162], ["Ga", 0.1667, 0.3333, 0.1162], ["Ga", 0.3333, 0.6667, 0.1162], ["Ga", 0.3333, 0.1667, 0.1162], ["Ga", 0.5, 0.5, 0.1162], ["Ga", 0.6667, 0.8333, 0.1162], ["Ga", 0.5, 0.0, 0.1162], ["Ga", 0.6667, 0.3333, 0.1162], ["Ga", 0.8333, 0.6667, 0.1162], ["Ga", 0.8333, 0.1667, 0.1162], ["N", 0.1667, 0.6667, 0.1305], ["N", 0.3333, 1.0, 0.1305], ["N", 0.1667, 0.1667, 0.1305], ["N", 0.3333, 0.5, 0.1305], ["N", 0.5, 0.8333, 0.1305], ["N", 0.5, 0.3333, 0.1305], ["N", 0.6667, 0.6667, 0.1305], ["N", 0.8333, 1.0, 0.1305], ["N", 0.6667, 0.1667, 0.1305], ["N", 0.8333, 0.5, 0.1305], ["N", 0.0, 0.8333, 0.1305], ["N", 1.0, 0.3333, 0.1305], ["Ga", 0.1667, 0.6667, 0.1742], ["Ga", 0.3333, 1.0, 0.1742], ["Ga", 0.1667, 0.1667, 0.1742], ["Ga", 0.3333, 0.5, 0.1742], ["Ga", 0.5, 0.8333, 0.1742], ["Ga", 0.5, 0.3333, 0.1742], ["Ga", 0.6667, 0.6667, 0.1742], ["Ga", 0.8333, 1.0, 0.1742], ["Ga", 0.6667, 0.1667, 0.1742], ["Ga", 0.8333, 0.5, 0.1742], ["Ga", 0.0, 0.8333, 0.1742], ["Ga", 1.0, 0.3333, 0.1742], ["N", 0.0, 0.5, 0.1886], ["N", 0.1667, 0.8333, 0.1886], ["N", 0.0, 0.0, 0.1886], ["N", 0.1667, 0.3333, 0.1886], ["N", 0.3333, 0.6667, 0.1886], ["N", 0.3333, 0.1667, 0.1886], ["N", 0.5, 0.5, 0.1886], ["N", 0.6667, 0.8333, 0.1886], ["N", 0.5, 0.0, 0.1886], ["N", 0.6667, 0.3333, 0.1886], ["N", 0.8333, 0.6667, 0.1886], ["N", 0.8333, 0.1667, 0.1886], ["Ga", 0.0, 0.5, 0.2323], ["Ga", 0.1667, 0.8333, 0.2323], ["Ga", 0.0, 0.0, 0.2323], ["Ga", 0.1667, 0.3333, 0.2323], ["Ga", 0.3333, 0.6667, 0.2323], ["Ga", 0.3333, 0.1667, 0.2323], ["Ga", 0.5, 0.5, 0.2323], ["Ga", 0.6667, 0.8333, 0.2323], ["Ga", 0.5, 0.0, 0.2323], ["Ga", 0.6667, 0.3333, 0.2323], ["Ga", 0.8333, 0.6667, 0.2323], ["Ga", 0.8333, 0.1667, 0.2323], ["N", 0.1667, 0.6667, 0.2466], ["N", 0.3333, 1.0, 0.2466], ["N", 0.1667, 0.1667, 0.2466], ["N", 0.3333, 0.5, 0.2466], ["N", 0.5, 0.8333, 0.2466], ["N", 0.5, 0.3333, 0.2466], ["N", 0.6667, 0.6667, 0.2466], ["N", 0.8333, 1.0, 0.2466], ["N", 0.6667, 0.1667, 0.2466], ["N", 0.8333, 0.5, 0.2466], ["N", 0.0, 0.8333, 0.2466], ["N", 1.0, 0.3333, 0.2466], ["H", 0.3333, 1.0, 0.2694], ["H", 0.1667, 0.1667, 0.2694], ["H", 0.3333, 0.5, 0.2694], ["H", 0.5, 0.8333, 0.2694], ["H", 0.6667, 0.6667, 0.2694], ["H", 0.6667, 0.1667, 0.2694], ["H", 0.8333, 0.5, 0.2694], ["H", 0.0, 0.8333, 0.2694], ["H", 1.0, 0.3333, 0.2694], ["O", 0.8142, 0.4168, 0.8683], ["Ta", 0.203, 0.1873, 0.692], ["O", 0.0527, 0.0348, 0.6711], ["O", 0.2197, 0.6842, 0.9128], ["Be", 0.8944, 0.3381, 0.6862], ["Be", 0.1217, 0.3588, 0.739], ["Ta", 0.5943, 0.0423, 0.8664], ["O", 0.1313, 0.3235, 0.9575], ["Be", 0.7298, 0.2435, 0.8059], ["O", 0.1062, 0.56, 0.855], ["O", 0.9874, 0.4826, 0.6711], ["Be", 0.3527, 0.6308, 0.7954], ["O", 0.1029, 0.1777, 0.9081], ["Ta", 0.2705, 0.3475, 0.8019], ["O", 0.6595, 0.8213, 0.6698], ["O", 0.2515, 0.1479, 0.8615], ["Ta", 0.329, 0.0325, 0.7523], ["Be", 0.2494, 0.4515, 0.6865], ["Be", 0.1285, 0.431, 0.8393], ["Ta", 0.1377, 0.4911, 0.9278], ["O", 0.2804, 0.5861, 0.6657], ["O", 0.7971, 0.1719, 0.9597], ["O", 0.5098, 0.0022, 0.9628], ["O", 0.3475, 0.1987, 0.9598], ["O", 0.7484, 0.1906, 0.7756], ["O", 0.9236, 0.7055, 0.7613], ["O", 0.1627, 0.3086, 0.6663], ["O", 0.3567, 0.7722, 0.7098], ["Ta", 0.1723, 0.6461, 0.694], ["Be", 0.5995, 0.1017, 0.7637], ["O", 0.1198, 0.1732, 0.8078], ["O", 0.4632, 0.9692, 0.7697], ["O", 0.0553, 0.1707, 0.724], ["O", 0.6002, 0.2692, 0.9112], ["O", 0.1083, 0.9356, 0.736], ["O", 0.3661, 0.7074, 0.9608], ["O", 0.0061, 0.3547, 0.7593], ["Be", 0.9535, 0.41, 0.869], ["O", 0.5849, 0.4686, 0.8434], ["O", 0.704, 0.7318, 0.8476], ["O", 0.709, 0.3729, 0.8077], ["O", 0.9162, 0.9769, 0.7769], ["Ta", 0.1242, 0.6916, 0.827], ["O", 0.732, 0.134, 0.8994], ["Be", 0.6587, 0.871, 0.7048], ["O", 0.5174, 0.2191, 0.8481], ["Ta", 0.318, 0.0538, 0.8377], ["Be", 0.0783, 0.1818, 0.9412], ["Be", 0.8509, 0.306, 0.7511], ["O", 0.5358, 0.496, 0.9608], ["O", 0.4936, 0.0215, 0.6681], ["O", 0.3892, 0.0169, 0.7139], ["O", 0.8566, 0.7179, 0.9596], ["O", 0.5719, 0.2781, 0.6938], ["Ta", 0.6471, 0.4013, 0.8756], ["O", 0.4308, 0.3428, 0.9011], ["O", 0.4509, 0.5664, 0.8044], ["O", 0.5574, 0.7081, 0.7181], ["Ta", 0.6489, 0.1441, 0.935], ["Ta", 0.5001, 0.3373, 0.9403], ["O", 0.6282, 0.9907, 0.7117], ["O", 0.8033, 0.2781, 0.7163], ["O", 0.9928, 0.4, 0.9035], ["O", 0.8084, 0.8715, 0.7161], ["Be", 0.0728, 0.464, 0.7826], ["O", 0.2533, 0.3673, 0.7601], ["O", 0.2453, 0.3871, 0.8483], ["Be", 0.4285, 0.7099, 0.7317], ["Ta", 0.8358, 0.5688, 0.7928], ["Be", 0.3457, 0.8111, 0.775], ["Be", 0.0787, 0.779, 0.7467], ["O", 0.2182, 0.8645, 0.9592], ["O", 0.0445, 0.6573, 0.722], ["O", 0.6798, 0.596, 0.7942], ["O", 0.9266, 0.6633, 0.8272], ["O", 0.8108, 0.4459, 0.7533], ["O", 0.8337, 0.7153, 0.6661], ["Ta", 0.9668, 0.9833, 0.7381], ["Be", 0.8681, 0.1632, 0.8387], ["O", 0.8174, 0.8359, 0.9006], ["O", 0.4086, 0.9569, 0.8535], ["O", 0.6258, 0.9013, 0.8617], ["O", 0.977, 0.3106, 0.8465], ["O", 0.1761, 0.7771, 0.6668], ["Ta", 0.2518, 0.3007, 0.8846], ["Be", 0.4478, 0.1219, 0.6847], ["O", 0.6883, 0.8478, 0.9595], ["O", 0.6356, 0.2981, 0.9624], ["O", 0.2736, 0.4575, 0.9081], ["O", 0.16, 0.8701, 0.8415], ["Be", 0.4666, 0.937, 0.7001], ["O", 0.7497, 0.5661, 0.715], ["Ta", 0.3418, 0.8336, 0.9371], ["O", 0.5395, 0.2032, 0.7548], ["Be", 0.5576, 0.3417, 0.8209], ["O", 0.9946, 0.0292, 0.9579], ["O", 0.1622, 0.4744, 0.713], ["O", 0.5183, 0.4372, 0.7475], ["Be", 0.8879, 0.5956, 0.7331], ["O", 0.3012, 0.7429, 0.8104], ["O", 0.187, 0.4747, 0.8047], ["Be", 0.3578, 0.3513, 0.7367], ["Ta", 0.676, 0.6644, 0.6904], ["O", 0.2177, 0.8336, 0.7642], ["O", 0.7174, 0.1516, 0.8346], ["O", 0.6982, 0.5654, 0.8965], ["Be", 0.7429, 0.8855, 0.8453], ["O", 0.0225, 0.5617, 0.7937], ["O", 0.8681, 0.0243, 0.8335], ["O", 0.4368, 0.3378, 0.8003], ["O", 0.3131, 0.0717, 0.7969], ["Be", 0.7378, 0.7046, 0.8794], ["Be", 0.5288, 0.5028, 0.7812], ["Be", 0.7297, 0.1342, 0.6983], ["O", 0.48, 0.9775, 0.9103], ["Be", 0.6072, 0.6072, 0.826], ["O", 0.3029, 0.1838, 0.732], ["Be", 0.9682, 0.0501, 0.8071], ["Ta", 0.63, 0.3652, 0.7299], ["O", 0.3329, 0.1539, 0.6686], ["Ta", 0.841, 0.8574, 0.9407], ["O", 0.8241, 0.1932, 0.6693], ["O", 0.0522, 0.521, 0.9617], ["O", 0.3277, 0.3833, 0.7042], ["O", 0.3714, 0.6899, 0.7633], ["O", 0.5445, 0.5228, 0.667]]}, "structure_after_r2scan": {"lattice_angstrom": [[9.567, 5.524, 0.0], [-9.567, 5.524, 0.0], [0.0, 0.0, 44.717]], "sites_fractional": [["Ga", 0.9989, 0.4948, 0.629], ["Ga", 0.1652, 0.824, 0.6272], ["Ga", 0.0012, 0.9962, 0.6295], ["Ga", 0.1626, 0.3256, 0.6258], ["Ga", 0.3261, 0.6524, 0.6272], ["Ga", 0.3267, 0.1568, 0.6271], ["Ga", 0.5015, 0.4983, 0.6262], ["Ga", 0.6643, 0.8295, 0.6287], ["Ga", 0.4942, 0.9937, 0.628], ["Ga", 0.6641, 0.3281, 0.6221], ["Ga", 0.8322, 0.6701, 0.6267], ["Ga", 0.832, 0.164, 0.629], ["N", 0.1622, 0.6567, 0.612], ["N", 0.3289, 0.9933, 0.6127], ["N", 0.1652, 0.161, 0.6121], ["N", 0.3329, 0.4907, 0.6121], ["N", 0.4943, 0.8261, 0.6144], ["N", 0.4963, 0.3266, 0.6135], ["N", 0.6646, 0.6658, 0.6116], ["N", 0.8331, 0.9977, 0.6149], ["N", 0.6641, 0.1613, 0.6129], ["N", 0.8314, 0.4984, 0.6143], ["N", 0.0025, 0.8321, 0.6132], ["N", 0.9964, 0.3291, 0.6131], ["Ga", 0.1662, 0.6654, 0.5693], ["Ga", 0.3324, 0.9988, 0.5695], ["Ga", 0.1661, 0.1656, 0.5693], ["Ga", 0.3332, 0.499, 0.5691], ["Ga", 0.4992, 0.832, 0.5703], ["Ga", 0.4981, 0.3325, 0.569], ["Ga", 0.6665, 0.6674, 0.569], ["Ga", 0.8338, 0.9997, 0.5706], ["Ga", 0.6666, 0.1646, 0.5691], ["Ga", 0.8349, 0.5015, 0.5695], ["Ga", 0.0013, 0.8344, 0.5699], ["Ga", 0.9995, 0.3331, 0.5698], ["N", 0.0, 0.5, 0.5551], ["N", 0.1667, 0.8333, 0.5551], ["N", 0.0, 0.0, 0.5551], ["N", 0.1667, 0.3333, 0.5551], ["N", 0.3333, 0.6667, 0.5551], ["N", 0.3333, 0.1667, 0.5551], ["N", 0.5, 0.5, 0.5551], ["N", 0.6667, 0.8333, 0.5551], ["N", 0.5, 0.0, 0.5551], ["N", 0.6667, 0.3333, 0.5551], ["N", 0.8333, 0.6667, 0.5551], ["N", 0.8333, 0.1667, 0.5551], ["Ga", 0.0, 0.5, 0.5113], ["Ga", 0.1667, 0.8333, 0.5113], ["Ga", 0.0, 0.0, 0.5113], ["Ga", 0.1667, 0.3333, 0.5113], ["Ga", 0.3333, 0.6667, 0.5113], ["Ga", 0.3333, 0.1667, 0.5113], ["Ga", 0.5, 0.5, 0.5113], ["Ga", 0.6667, 0.8333, 0.5113], ["Ga", 0.5, 0.0, 0.5113], ["Ga", 0.6667, 0.3333, 0.5113], ["Ga", 0.8333, 0.6667, 0.5113], ["Ga", 0.8333, 0.1667, 0.5113], ["N", 0.1667, 0.6667, 0.497], ["N", 0.3333, 1.0, 0.497], ["N", 0.1667, 0.1667, 0.497], ["N", 0.3333, 0.5, 0.497], ["N", 0.5, 0.8333, 0.497], ["N", 0.5, 0.3333, 0.497], ["N", 0.6667, 0.6667, 0.497], ["N", 0.8333, 1.0, 0.497], ["N", 0.6667, 0.1667, 0.497], ["N", 0.8333, 0.5, 0.497], ["N", 0.0, 0.8333, 0.497], ["N", 1.0, 0.3333, 0.497], ["Ga", 0.1667, 0.6667, 0.4532], ["Ga", 0.3333, 1.0, 0.4532], ["Ga", 0.1667, 0.1667, 0.4532], ["Ga", 0.3333, 0.5, 0.4532], ["Ga", 0.5, 0.8333, 0.4532], ["Ga", 0.5, 0.3333, 0.4532], ["Ga", 0.6667, 0.6667, 0.4532], ["Ga", 0.8333, 1.0, 0.4532], ["Ga", 0.6667, 0.1667, 0.4532], ["Ga", 0.8333, 0.5, 0.4532], ["Ga", 0.0, 0.8333, 0.4532], ["Ga", 1.0, 0.3333, 0.4532], ["N", 0.0, 0.5, 0.4389], ["N", 0.1667, 0.8333, 0.4389], ["N", 0.0, 0.0, 0.4389], ["N", 0.1667, 0.3333, 0.4389], ["N", 0.3333, 0.6667, 0.4389], ["N", 0.3333, 0.1667, 0.4389], ["N", 0.5, 0.5, 0.4389], ["N", 0.6667, 0.8333, 0.4389], ["N", 0.5, 0.0, 0.4389], ["N", 0.6667, 0.3333, 0.4389], ["N", 0.8333, 0.6667, 0.4389], ["N", 0.8333, 0.1667, 0.4389], ["Ga", 0.0, 0.5, 0.3951], ["Ga", 0.1667, 0.8333, 0.3951], ["Ga", 0.0, 0.0, 0.3951], ["Ga", 0.1667, 0.3333, 0.3951], ["Ga", 0.3333, 0.6667, 0.3951], ["Ga", 0.3333, 0.1667, 0.3951], ["Ga", 0.5, 0.5, 0.3951], ["Ga", 0.6667, 0.8333, 0.3951], ["Ga", 0.5, 0.0, 0.3951], ["Ga", 0.6667, 0.3333, 0.3951], ["Ga", 0.8333, 0.6667, 0.3951], ["Ga", 0.8333, 0.1667, 0.3951], ["N", 0.1667, 0.6667, 0.3808], ["N", 0.3333, 1.0, 0.3808], ["N", 0.1667, 0.1667, 0.3808], ["N", 0.3333, 0.5, 0.3808], ["N", 0.5, 0.8333, 0.3808], ["N", 0.5, 0.3333, 0.3808], ["N", 0.6667, 0.6667, 0.3808], ["N", 0.8333, 1.0, 0.3808], ["N", 0.6667, 0.1667, 0.3808], ["N", 0.8333, 0.5, 0.3808], ["N", 0.0, 0.8333, 0.3808], ["N", 1.0, 0.3333, 0.3808], ["H", 0.3333, 1.0, 0.358], ["H", 0.1667, 0.1667, 0.358], ["H", 0.3333, 0.5, 0.358], ["H", 0.5, 0.8333, 0.358], ["H", 0.6667, 0.6667, 0.358], ["H", 0.6667, 0.1667, 0.358], ["H", 0.8333, 0.5, 0.358], ["H", 0.0, 0.8333, 0.358], ["H", 1.0, 0.3333, 0.358], ["Ga", 0.0057, 0.5051, 0.0], ["Ga", 0.1723, 0.8392, 0.9995], ["Ga", 0.003, 0.0083, 0.0005], ["Ga", 0.1624, 0.3371, 0.9979], ["Ga", 0.3365, 0.6728, 0.0008], ["Ga", 0.3354, 0.1716, 0.0011], ["Ga", 0.5037, 0.5047, 0.0008], ["Ga", 0.6673, 0.8378, 0.0005], ["Ga", 0.5032, 0.0048, 0.0033], ["Ga", 0.6671, 0.334, 0.0022], ["Ga", 0.8364, 0.6726, 0.9996], ["Ga", 0.8319, 0.1714, 0.9995], ["N", 0.1707, 0.6737, 0.015], ["N", 0.3353, 0.0061, 0.015], ["N", 0.1687, 0.1733, 0.0137], ["N", 0.3331, 0.502, 0.0128], ["N", 0.5035, 0.8369, 0.0156], ["N", 0.5015, 0.3374, 0.0155], ["N", 0.6696, 0.6717, 0.0144], ["N", 0.8352, 0.0055, 0.0141], ["N", 0.6689, 0.1705, 0.0163], ["N", 0.8361, 0.5052, 0.013], ["N", 0.0052, 0.8406, 0.0134], ["N", 0.9985, 0.3351, 0.0146], ["Ga", 0.1673, 0.6678, 0.0582], ["Ga", 0.3331, 0.0006, 0.0584], ["Ga", 0.1669, 0.168, 0.0578], ["Ga", 0.3327, 0.4997, 0.0574], ["Ga", 0.5006, 0.8334, 0.0587], ["Ga", 0.5, 0.3337, 0.0586], ["Ga", 0.6672, 0.6674, 0.058], ["Ga", 0.8334, 0.0011, 0.0579], ["Ga", 0.6676, 0.1672, 0.059], ["Ga", 0.8342, 0.5011, 0.0576], ["Ga", 0.0012, 0.8345, 0.0576], ["Ga", 0.9996, 0.3331, 0.0578], ["N", 0.0, 0.5, 0.0724], ["N", 0.1667, 0.8333, 0.0724], ["N", 0.0, 0.0, 0.0724], ["N", 0.1667, 0.3333, 0.0724], ["N", 0.3333, 0.6667, 0.0724], ["N", 0.3333, 0.1667, 0.0724], ["N", 0.5, 0.5, 0.0724], ["N", 0.6667, 0.8333, 0.0724], ["N", 0.5, 0.0, 0.0724], ["N", 0.6667, 0.3333, 0.0724], ["N", 0.8333, 0.6667, 0.0724], ["N", 0.8333, 0.1667, 0.0724], ["Ga", 0.0, 0.5, 0.1162], ["Ga", 0.1667, 0.8333, 0.1162], ["Ga", 0.0, 0.0, 0.1162], ["Ga", 0.1667, 0.3333, 0.1162], ["Ga", 0.3333, 0.6667, 0.1162], ["Ga", 0.3333, 0.1667, 0.1162], ["Ga", 0.5, 0.5, 0.1162], ["Ga", 0.6667, 0.8333, 0.1162], ["Ga", 0.5, 0.0, 0.1162], ["Ga", 0.6667, 0.3333, 0.1162], ["Ga", 0.8333, 0.6667, 0.1162], ["Ga", 0.8333, 0.1667, 0.1162], ["N", 0.1667, 0.6667, 0.1305], ["N", 0.3333, 1.0, 0.1305], ["N", 0.1667, 0.1667, 0.1305], ["N", 0.3333, 0.5, 0.1305], ["N", 0.5, 0.8333, 0.1305], ["N", 0.5, 0.3333, 0.1305], ["N", 0.6667, 0.6667, 0.1305], ["N", 0.8333, 1.0, 0.1305], ["N", 0.6667, 0.1667, 0.1305], ["N", 0.8333, 0.5, 0.1305], ["N", 0.0, 0.8333, 0.1305], ["N", 1.0, 0.3333, 0.1305], ["Ga", 0.1667, 0.6667, 0.1742], ["Ga", 0.3333, 1.0, 0.1742], ["Ga", 0.1667, 0.1667, 0.1742], ["Ga", 0.3333, 0.5, 0.1742], ["Ga", 0.5, 0.8333, 0.1742], ["Ga", 0.5, 0.3333, 0.1742], ["Ga", 0.6667, 0.6667, 0.1742], ["Ga", 0.8333, 1.0, 0.1742], ["Ga", 0.6667, 0.1667, 0.1742], ["Ga", 0.8333, 0.5, 0.1742], ["Ga", 0.0, 0.8333, 0.1742], ["Ga", 1.0, 0.3333, 0.1742], ["N", 0.0, 0.5, 0.1886], ["N", 0.1667, 0.8333, 0.1886], ["N", 0.0, 0.0, 0.1886], ["N", 0.1667, 0.3333, 0.1886], ["N", 0.3333, 0.6667, 0.1886], ["N", 0.3333, 0.1667, 0.1886], ["N", 0.5, 0.5, 0.1886], ["N", 0.6667, 0.8333, 0.1886], ["N", 0.5, 0.0, 0.1886], ["N", 0.6667, 0.3333, 0.1886], ["N", 0.8333, 0.6667, 0.1886], ["N", 0.8333, 0.1667, 0.1886], ["Ga", 0.0, 0.5, 0.2323], ["Ga", 0.1667, 0.8333, 0.2323], ["Ga", 0.0, 0.0, 0.2323], ["Ga", 0.1667, 0.3333, 0.2323], ["Ga", 0.3333, 0.6667, 0.2323], ["Ga", 0.3333, 0.1667, 0.2323], ["Ga", 0.5, 0.5, 0.2323], ["Ga", 0.6667, 0.8333, 0.2323], ["Ga", 0.5, 0.0, 0.2323], ["Ga", 0.6667, 0.3333, 0.2323], ["Ga", 0.8333, 0.6667, 0.2323], ["Ga", 0.8333, 0.1667, 0.2323], ["N", 0.1667, 0.6667, 0.2466], ["N", 0.3333, 1.0, 0.2466], ["N", 0.1667, 0.1667, 0.2466], ["N", 0.3333, 0.5, 0.2466], ["N", 0.5, 0.8333, 0.2466], ["N", 0.5, 0.3333, 0.2466], ["N", 0.6667, 0.6667, 0.2466], ["N", 0.8333, 1.0, 0.2466], ["N", 0.6667, 0.1667, 0.2466], ["N", 0.8333, 0.5, 0.2466], ["N", 0.0, 0.8333, 0.2466], ["N", 1.0, 0.3333, 0.2466], ["H", 0.3333, 1.0, 0.2694], ["H", 0.1667, 0.1667, 0.2694], ["H", 0.3333, 0.5, 0.2694], ["H", 0.5, 0.8333, 0.2694], ["H", 0.6667, 0.6667, 0.2694], ["H", 0.6667, 0.1667, 0.2694], ["H", 0.8333, 0.5, 0.2694], ["H", 0.0, 0.8333, 0.2694], ["H", 1.0, 0.3333, 0.2694], ["O", 0.8081, 0.4158, 0.867], ["Ta", 0.1852, 0.1727, 0.6927], ["O", 0.0446, 0.0265, 0.6692], ["O", 0.2164, 0.6834, 0.9121], ["Be", 0.8882, 0.3368, 0.6858], ["Be", 0.132, 0.385, 0.7411], ["Ta", 0.589, 0.0388, 0.866], ["O", 0.1296, 0.3209, 0.9571], ["Be", 0.7251, 0.2437, 0.8058], ["O", 0.0993, 0.5573, 0.8541], ["O", 0.9826, 0.4798, 0.6705], ["Be", 0.3477, 0.6275, 0.795], ["O", 0.0935, 0.1739, 0.9075], ["Ta", 0.2656, 0.3446, 0.8017], ["O", 0.6533, 0.8162, 0.6693], ["O", 0.2449, 0.1473, 0.8609], ["Ta", 0.3248, 0.0276, 0.7517], ["Be", 0.239, 0.4416, 0.6863], ["Be", 0.1235, 0.4289, 0.839], ["Ta", 0.1339, 0.4907, 0.9271], ["O", 0.2697, 0.578, 0.6649], ["O", 0.7943, 0.1683, 0.9591], ["O", 0.5058, 1.0, 0.9623], ["O", 0.345, 0.1952, 0.9592], ["O", 0.7449, 0.1908, 0.7756], ["O", 0.9168, 0.7097, 0.7588], ["O", 0.1493, 0.2983, 0.6665], ["O", 0.3529, 0.7699, 0.7087], ["Ta", 0.1686, 0.6453, 0.6932], ["Be", 0.595, 0.1002, 0.7643], ["O", 0.115, 0.1697, 0.8067], ["O", 0.4607, 0.9649, 0.7692], ["O", 0.0374, 0.1284, 0.7241], ["O", 0.5938, 0.2652, 0.9103], ["O", 0.1119, 0.9272, 0.7338], ["O", 0.3623, 0.7032, 0.9601], ["O", 0.0029, 0.3582, 0.7588], ["Be", 0.948, 0.4101, 0.8682], ["O", 0.5798, 0.4677, 0.8423], ["O", 0.6995, 0.7301, 0.8468], ["O", 0.7047, 0.3736, 0.807], ["O", 0.9087, 0.9607, 0.7787], ["Ta", 0.1204, 0.6912, 0.8264], ["O", 0.7287, 0.1335, 0.8988], ["Be", 0.6525, 0.8641, 0.7044], ["O", 0.5113, 0.2189, 0.847], ["Ta", 0.3128, 0.0526, 0.8372], ["Be", 0.0746, 0.1791, 0.941], ["Be", 0.8462, 0.3072, 0.7509], ["O", 0.5303, 0.4934, 0.9602], ["O", 0.4868, 0.0178, 0.6674], ["O", 0.3867, 0.0134, 0.7135], ["O", 0.8548, 0.7141, 0.9588], ["O", 0.5651, 0.2746, 0.6925], ["Ta", 0.6404, 0.3987, 0.8745], ["O", 0.4237, 0.338, 0.9007], ["O", 0.4451, 0.5632, 0.804], ["O", 0.546, 0.7003, 0.7171], ["Ta", 0.6458, 0.142, 0.9345], ["Ta", 0.4962, 0.3349, 0.9396], ["O", 0.6252, 0.9863, 0.7106], ["O", 0.7962, 0.2769, 0.716], ["O", 0.9891, 0.4018, 0.9027], ["O", 0.7962, 0.8538, 0.7161], ["Be", 0.0631, 0.4601, 0.7837], ["O", 0.2495, 0.3681, 0.7596], ["O", 0.2386, 0.3833, 0.848], ["Be", 0.421, 0.7056, 0.7311], ["Ta", 0.8298, 0.5691, 0.7917], ["Be", 0.3421, 0.808, 0.775], ["Be", 0.0782, 0.7729, 0.7458], ["O", 0.2143, 0.8607, 0.9588], ["O", 0.0389, 0.6503, 0.7215], ["O", 0.6737, 0.5954, 0.7925], ["O", 0.923, 0.6666, 0.8255], ["O", 0.8075, 0.4466, 0.753], ["O", 0.8241, 0.7105, 0.6655], ["Ta", 0.9522, 0.9474, 0.7401], ["Be", 0.8621, 0.1611, 0.8386], ["O", 0.8123, 0.8326, 0.9002], ["O", 0.405, 0.9565, 0.8526], ["O", 0.6198, 0.8976, 0.8608], ["O", 0.9708, 0.3093, 0.8457], ["O", 0.1701, 0.7745, 0.6661], ["Ta", 0.2439, 0.2963, 0.8844], ["Be", 0.439, 0.1166, 0.6844], ["O", 0.6874, 0.8453, 0.959], ["O", 0.6353, 0.2989, 0.9614], ["O", 0.2686, 0.4562, 0.9076], ["O", 0.1552, 0.8694, 0.8408], ["Be", 0.4645, 0.9351, 0.6994], ["O", 0.7458, 0.5574, 0.7131], ["Ta", 0.3388, 0.8311, 0.9368], ["O", 0.5352, 0.1992, 0.7539], ["Be", 0.5525, 0.3411, 0.82], ["O", 0.9941, 0.0271, 0.9574], ["O", 0.16, 0.4743, 0.7126], ["O", 0.5135, 0.4338, 0.7458], ["Be", 0.8823, 0.5915, 0.7322], ["O", 0.2972, 0.739, 0.8103], ["O", 0.1798, 0.4702, 0.8044], ["Be", 0.3507, 0.3434, 0.7362], ["Ta", 0.6677, 0.6574, 0.6903], ["O", 0.2133, 0.8272, 0.7644], ["O", 0.7116, 0.1498, 0.8343], ["O", 0.6893, 0.5621, 0.8956], ["Be", 0.7393, 0.8842, 0.8451], ["O", 0.0177, 0.5633, 0.7927], ["O", 0.8636, 0.0236, 0.8335], ["O", 0.4333, 0.3365, 0.7986], ["O", 0.3094, 0.068, 0.7964], ["Be", 0.7304, 0.7017, 0.8789], ["Be", 0.5228, 0.4973, 0.7798], ["Be", 0.7277, 0.1312, 0.6982], ["O", 0.4788, 0.9738, 0.9098], ["Be", 0.6008, 0.6063, 0.825], ["O", 0.298, 0.178, 0.7326], ["Be", 0.9637, 0.0453, 0.8073], ["Ta", 0.6251, 0.3595, 0.7287], ["O", 0.3218, 0.1452, 0.669], ["Ta", 0.8397, 0.8542, 0.9402], ["O", 0.8195, 0.1926, 0.669], ["O", 0.0472, 0.518, 0.9611], ["O", 0.3141, 0.3706, 0.7039], ["O", 0.3638, 0.6848, 0.7627], ["O", 0.5356, 0.5177, 0.6665]]}, "definitions": "The barrier for holes is the channel's valence edge less the insulator's, and that for electrons is the insulator's conduction edge less the channel's. By our own rule, the glass's valence edge passes over one filled level for every 20 anions, which in oxides usually puts it 0.2 to 0.7 eV under the highest, and with nitrogen can put it further. Its conduction edge passes over up to as many empty levels that are spread over fewer than ten atoms.", "run_times": ["r²SCAN and HSE06 on the channel's crystal (4 atoms): 11 s on 16 vCPUs (Intel Xeon).", "melt, quench and vibrations of the glass with PET-MAD, 6 runs (117 atoms): 2,863 to 4,003 s each on 4 vCPUs (AMD EPYC).", "r²SCAN relaxation of the glass in the DFT code, 6 runs (117 atoms): 340 to 501 s each on 16 vCPUs (AMD EPYC, Intel Xeon).", "levels of the glass in the DFT code, once with HSE06 and twice with dielectric-dependent PBE0, 6 runs (117 atoms): 192 to 860 s each on 16 vCPUs (AMD EPYC, Intel Xeon).", "melt and quench of the insulator on the channel with PET-MAD, 10 runs (294 atoms): 1,228 to 2,573 s each on 16 vCPUs (AMD EPYC).", "r²SCAN relaxation of the stack in the DFT code, 10 runs (384 atoms): 313 to 788 s each on 16 vCPUs (AMD EPYC, Intel Xeon)."]}